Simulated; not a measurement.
{"formula": "Ba5PdN", "space_group": "C2/c", "property": "plasma frequency and Fermi velocity", "method": {"name": "r²SCAN", "program": "The DFT code and BoltzTraP2 26.3.1", "known_error": "In our tests on 28 metals, its plasma frequencies missed the measured ones by 13% in the median and were mostly too high, most of all in the magnets Fe and FeSn, at 1.7 and 2.6 times the measured."}, "notes": ["BoltzTraP2 interpolated the bands from 241 irreducible k-points. The sums over the Fermi surface are at 300 K, without spin–orbit coupling. The plasma frequency is Drude's, unscreened. All electrons are taken to have one mean free path λ, which isn't calculated. Correlations that make electrons heavier are left out.", "These are the figures of the magnetic order that is given, and can change much with that order.", "The remaining notes are on the crystal's structure and ground state.", "r²SCAN can give a metal moments that are too large, or that the real one lacks, and can choose the wrong order."], "caution": "The crystal's structure or ground state is in some doubt; see the notes after the results.", "structure": {"cell": {"a": 12.003, "b": 11.695, "c": 11.92, "beta": 119.98}, "sites": [["Ba", "4e", 0, 0.6664, 0.25], ["Ba", "8f", 0.0949, 0.2725, 0.1559], ["Ba", "8f", 0.1742, 0.0243, 0.4243], ["Pd", "4c", 0.25, 0.25, 0], ["N", "4e", 0, 0.1393, 0.25]], "relaxed_in": "r²SCAN", "starting_structure": "a calculated one from the Alexandria database"}, "values": {"plasma_frequency_eV": 1.23, "rms_fermi_velocity_1e5_m_per_s": 2.35, "resistivity_times_mean_free_path_1e-16_ohm_m2": 80.6, "lowest_plasma_frequency_eV": 1.11, "highest_plasma_frequency_eV": 1.32, "resistivity_times_mean_free_path_along_best_axis_1e-16_ohm_m2": 72.1, "resistivity_times_mean_free_path_along_worst_axis_1e-16_ohm_m2": 104, "spin_polarisation_of_current_percent": -2}, "ground_state": {"method": "r²SCAN", "program": "dft", "energy_above_hull_meV_per_atom": 62, "magnetic_order": "ferromagnetic", "kind_of_order_is_decided_in_this_method": false}, "notes_on_the_results": {"notes": ["The plasma frequency is 1.32 eV along b, 1.27 at 3° from a and 1.11 at 3° from the normal to the ab plane, with a root mean square of 1.23.", "The resistivity times λ is 72.1 × 10⁻¹⁶ Ω m² along b, 72.9 at 5° from a and 104 at 5° from the normal to the ab plane, with a harmonic mean of 80.6.", "The mean plasma frequency is 0.86 eV for the majority spin and 0.88 eV for the minority spin, which add in squares. In these sums the two spins have 0.24 and 0.31 states per eV and atom, with root-mean-square velocities of 2.49 and 2.24 × 10⁵ m/s. With one relaxation time, the current's spin polarisation is 2%, in favour of the minority spin.", "The remaining notes are on the crystal's structure and ground state.", "The magnetic order is undecided, since no order with opposed spins was tried."]}, "run_times": {"this_property": ["r²SCAN single point with band energies, 5 runs (14 atoms, 147 k-points, spin-polarised): from 80 s (bands at 42 k-points) to 3.0 min (bands at 320 k-points) on 16 vCPUs, summing to 11 min.", "BoltzTraP2, band interpolation and Boltzmann transport, 3 runs (14 atoms): from 3 s (14 bands, 89 irreducible k-points) to 4 s (14 bands, 42 irreducible k-points) on 4 vCPUs (AMD EPYC), summing to 10 s.", "Together these used 3.0 vCPU-hours."]}}